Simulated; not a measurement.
{"formula": "AgBi2CuO2Se2", "space_group": "P-4m2", "property": "dielectric response", "method": {"name": "r²SCAN perturbation theory, at 0 K", "program": "dft", "known_error": "In our tests of r²SCAN on salts of Pb or Bi, without spin–orbit coupling, the electronic permittivity was typically 26% too low where it was over 10 (6 crystals)."}, "notes": ["Our six compounds of Cu had electronic permittivities 15 to 38% too high.", "The indices and the reflectance, at normal incidence, hold well below the gap and above the vibrations, and the polarisability is by Clausius and Mossotti's relation. A single permittivity is a mean over directions, and the single index and the reflectance follow from the mean electronic permittivity. The principal indices are listed lowest first, and the birefringence is their spread.", "Tensors have x along a and y in the plane of a and b, and a Born tensor is that of the atom at its site's listed position, with a row for each direction of the field. An element's sites are numbered in the structure's order.", "The listed frequencies are harmonic, at Γ and transverse, with each degenerate set given once, and a negative one is imaginary. Stability away from Γ wasn't calculated.", "The remaining notes are on the crystal's structure and ground state.", "r²SCAN binds monovalent Cu in oxides too weakly against divalent Cu and the metal, by about 0.1 eV for each Cu atom in our test against measurement. So it makes Cu₂O unstable against CuO and Cu, though the real one is stable.", "The ground state's two gaps alone don't show whether spin–orbit coupling has inverted the bands.", "r²SCAN puts Cu's and Ag's filled d levels too high, so such a compound's gap is typically 0.6 to 1.1 eV too narrow, and can close.", "With spin–orbit coupling a gap in r²SCAN is usually too narrow, unless the bands are inverted, so it needn't be nearer the real one than the gap without."], "caution": "Some of these results are doubtful; see the notes after them.", "structure": {"cell": {"a": 3.949, "c": 9.36}, "sites": [["Ag", "1a", 0, 0, 0], ["Bi", "2g", 0, 0.5, 0.367], ["Cu", "1b", 0.5, 0.5, 0], ["O", "1c", 0.5, 0.5, 0.5], ["O", "1d", 0, 0, 0.5], ["Se", "2g", 0, 0.5, 0.8104]], "relaxed_in": "r²SCAN", "starting_structure": "a calculated one from the Open Quantum Materials Database"}, "values": {"static_permittivity": null, "electronic_permittivity": 11.8, "ionic_permittivity": null, "refractive_index": 3.44, "principal_refractive_indices": [3.3, 3.505, 3.505], "birefringence": 0.205, "reflectance_below_the_gap": 0.302, "electronic_polarisability_Å3_per_formula_unit": 27.3, "static_permittivity_tensor": null, "electronic_permittivity_tensor": [[12.3, 0, 0], [0, 12.3, 0], [0, 0, 10.9]], "born_charges_e": [{"site": "Ag", "mean": 1.22, "tensor": [[1.21, 0, 0], [0, 1.21, 0], [0, 0, 1.23]]}, {"site": "Bi", "mean": 6.16, "tensor": [[6.34, 0, 0], [0, 6.39, 0], [0, 0, 5.73]]}, {"site": "Cu", "mean": 1.38, "tensor": [[1.37, 0, 0], [0, 1.37, 0], [0, 0, 1.42]]}, {"site": "O1", "mean": -4.18, "tensor": [[-4.17, 0, 0], [0, -4.17, 0], [0, 0, -4.21]]}, {"site": "O2", "mean": -4.21, "tensor": [[-4.19, 0, 0], [0, -4.19, 0], [0, 0, -4.25]]}, {"site": "Se", "mean": -3.26, "tensor": [[-3.6, 0, 0], [0, -3.35, 0], [0, 0, -2.83]]}], "infrared_active_frequencies_cm-1": [-46, 35, 42, 60, 79, 97, 140, 144, 243, 355, 409, 412], "permittivity_that_each_adds": null, "other_optical_frequencies_cm-1": [147, 171], "highest_polar_longitudinal_frequency_cm-1": 491}, "ground_state": {"method": "r²SCAN", "program": "dft", "energy_above_hull_meV_per_atom": 27, "magnetic_order": "none"}, "notes_on_the_results": {"notes": ["The least direct gap is only 0.81 eV in r²SCAN, whose gaps are usually too narrow, and spin–orbit coupling is left out, so the electronic permittivity and the figures that follow from it may be far off.", "The static permittivity is too unsure to count as a result. A vibration at Γ is imaginary, at 46i cm⁻¹, so in r²SCAN the crystal would distort, unless zero-point motion or heat holds it. The ions' response holds only at a minimum. Moving the atoms along the vibration at 46i cm⁻¹ would lower the space group to Pm or C2, or further, depending on how its components are combined. From the electrons and the real vibrations alone, the static permittivity would be 108 in the plane of a and b and 63.7 along c, with a mean of 93.2. That leaves out a polar vibration that came out imaginary or at zero, so a real crystal's value may be far higher for a field along that vibration's dipole.", "The lowest optical vibration's kinetic energy is 64% Se, 16% Ag and 15% Cu, and the highest one's 92% O.", "Spin–orbit coupling may invert the bands, and these values, which leave it out, could then be far off."]}, "run_times": {"this_property": ["r²SCAN DFPT Γ-point phonons, permittivity and Born charges with their ground state (8 atoms, 144 k-points, 486-point k-mesh for the density and further k-points of its own for the field's response): 6.6 min on 16 vCPUs (Intel Xeon)."]}}